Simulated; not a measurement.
{"formula": "CoPt4", "space_group": "R-3m", "property": "magnetic moments under pressure", "method": {"name": "r²SCAN, from cells of slightly less and more volume with the shape and atoms relaxed, at 0 K", "program": "dft", "known_error": "In our tests of r²SCAN on three strongly magnetic metals, the net moment's fall with pressure was within 12% of the measured one in two of them, but three times too small in YFe₂, and in 29 crystals whose d ln m/d ln V was 1 or more, another meta-GGA found no magnetic order in half, and typically differed by a factor of two in the rest."}, "notes": ["The values leave out spin–orbit coupling.", "The remaining notes are on the crystal's structure and ground state.", "r²SCAN puts the magnetic metals Cr, Fe and Co too low in energy beside many of their compounds, so one that has been made can seem unstable, most of all where that element is among its competing phases.", "r²SCAN can give a metal moments that are too large, or that the real one lacks, and can choose the wrong order."], "caution": "The crystal's structure or ground state is in some doubt; see the notes after the results.", "values": {"log_moment_slope_with_log_volume": 0.29, "hydrostatic_bulk_modulus_GPa": 251}, "structure": {"cell": {"a": 2.734, "c": 33.827}, "sites": [["Co", "3a", 0, 0, 0], ["Pt", "6c", 0, 0, 0.2015], ["Pt", "6c", 0, 0, 0.3945]], "relaxed_in": "r²SCAN", "starting_structure": "a calculated one from the Alexandria database"}, "ground_state": {"method": "r²SCAN", "program": "dft", "energy_above_hull_meV_per_atom": 54, "magnetic_order": "antiferromagnetic", "kind_of_order_is_decided_in_this_method": false}, "notes_on_the_results": {"notes": ["With 2% less and more volume (steps of 0.02 in ln V), and the shape and atoms relaxed, in the same magnetic order, the pressure changes by +5.30 and −4.74 GPa, which is a bulk modulus of 251 GPa. Each 1% of volume changes a by 0.29% and c by 0.41%.", "The integral of the spin density's size, which is 0.65 μB per atom, changes by −0.64% when squeezed and by +0.52% when stretched, so d ln m/d ln V is 0.29.", "The remaining notes are on the crystal's structure and ground state.", "Another structure of this formula, one from Alexandria in space group I4/mmm, lies 21 meV per atom below the crystal.", "The magnetic order is undecided, since the lowest states are too close to rank with confidence."]}, "run_times": {"this_property": ["r²SCAN relaxation in a fixed cell, 5 runs (10 atoms, 784 k-points, spin-polarised): from 13 s (1 step) to 37 s (3 steps) on 16 vCPUs, summing to 1.7 min."]}}